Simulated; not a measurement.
{"formula": "AgCuRuF6", "space_group": "P4_2nm", "property": "magnetic ordering temperature, exchange couplings and magnons", "method": {"name": "r²SCAN fit to collinear orders' energies, with a classical Monte Carlo", "program": "The DFT code and UppASD 6.0.2", "known_error": "Our tests had too few crystals with such spins to give its error."}, "notes": ["These values belong to the calculated collinear order, which may well not be the real one, and another order would have others.", "The couplings are from the energies of collinear orders, with the relaxed crystal held. 21 runs were made, in cells of up to 36 atoms. The k-meshes have 80 to 192 points.", "The Curie–Weiss temperature is much rougher than an ordering temperature, and can have the wrong sign where couplings compete.", "The remaining notes are on the crystal's structure and ground state.", "r²SCAN can choose the wrong magnetic order, or give one to a crystal that really has none."], "caution": "Some of these results are doubtful; see the notes after them.", "structure": {"cell": {"a": 4.929, "c": 10.079}, "sites": [["Ag", "2a", 0, 0, 0], ["Cu", "2a", 0, 0, 0.3296], ["Ru", "2a", 0, 0, 0.6713], ["F", "4c", 0.1754, 0.1754, 0.518], ["F", "4c", 0.2098, 0.2098, 0.8115], ["F", "4c", 0.2239, 0.2239, 0.1788]], "relaxed_in": "r²SCAN", "starting_structure": "a calculated one from the Alexandria database"}, "values": {"neel_temperature_K": null}, "ground_state": {"method": "r²SCAN", "program": "dft", "energy_above_hull_meV_per_atom": 77, "magnetic_order": "antiferromagnetic", "kind_of_order_is_decided_in_this_method": false}, "notes_on_the_results": {"notes": ["The fit is too poor for any of the figures below to be given as a value. Such a misfit comes from couplings of more than two spins, from orbitals that are filled differently in different orders, or from longer couplings than could be fitted.", "They are fitted to E = −Σ J e·e over pairs of unit vectors, so a positive J favours parallel spins. There are 7 couplings, out to 6.1 Å, which take in those of longer bonds. Of the couplings, 4 are too small to tell from none, and taken as none. The fit has no separate term for 3 bonds within that reach, the shortest at 6.13 Å, so their couplings are either missing or taken in by others. The fit misses the energies by 6.2 meV per spin, where those energies span 51 meV per spin. The spins are Cu 0.4 and Ru 1.6 μB, by the orders' net moments. In this method it is a metal, whose couplings can reach much further than these cells show, so the fit is rougher than an insulator's.", "The chief couplings in meV, each with the first atom's number of such neighbours and how their spins lie: Cu–Ru +14.8 (2 at 3.83 Å, parallel), −3.5 (4 at 6.01 Å, parallel); Cu–Cu −5.3 (4 at 6.13 Å, opposed).", "All of one atom's couplings add up to: Cu +36.7, Ru +15.6 meV. In such a sum each counts as positive where it favours this order. In the model, parallel spins lie 11 meV per spin above this order, with the structure held.", "Cooled in UppASD, the model ends in another collinear order, 14 meV per spin below this order. That gain is 51.8% of the cooled state's energy. In that state the Cu–Ru pairs at 6.01 Å that are parallel in this order have a mean cosine of −1.00.", "In a classical Monte Carlo (UppASD) the cooled state orders at 159 K, against 215 K in mean field. That state isn't the collinear order that was calculated. Pairs with the small moments of Cu carry 100% of the couplings. Such moments change their size as they turn, which the model leaves out, so the temperatures are rough. The Curie–Weiss temperature is +23 K.", "With the same couplings, quantum spins that all had one S would have mean-field and Curie–Weiss temperatures (S + 1)/S times as large as these classical ones. But the model's moments differ in size, and if the real spins do too, no such factor holds.", "The remaining notes are on the crystal's structure and ground state.", "The magnetic order is undecided, since the lowest states are too close to rank with confidence.", "Against the structure on which the magnetic orders were first compared, the lowest one's relaxation shifts atoms by up to 0.06 Å.", "Without a U, the gap in r²SCAN of a compound with moments on an open d shell can be several times too narrow.", "The ground state leaves out spin–orbit coupling, which is strong on Ru, and can change or remove the moments, and with them the order and any gap."]}, "run_times": {"this_property": ["r²SCAN single point, 21 runs (spin-polarised): from 18 s (18 atoms, 192 k-points) to 4.3 min (36 atoms, 84 k-points) on 16 vCPUs (AMD EPYC), summing to 26 min.", "UppASD, classical Heisenberg Monte Carlo temperature scan with the model's ground state (8 spins and 32 couplings per cell, supercells of some thousands of spins): 46 s on 16 vCPUs (AMD EPYC).", "Together these used 7.2 vCPU-hours."]}}